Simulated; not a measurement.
{"material": "amorphous SiO₂/largely crystalline HfO₂ with an oxide layer of 50% Ce and 50% Gd, at 10.9×10¹⁴ cations/cm²", "family": "thinner and thicker dipole layers between amorphous silica and largely crystalline hafnia", "design": {"dopant": "Ce", "codopant": "Gd", "share": 50, "cations": 12}, "added_cations_1e14_per_cm2": {"Ce": 5.44, "Gd": 5.44}, "method": "Learned potentials made this structure. NEP89 quenched the two films, and PET-MAD relaxed them, and then, with every mass set to 25 u, melted the middle of the stack at 5000 K, held it at 3200 K for 4.5 ps, cooled it to 1400 K in 9 ps and then to 100 K, and relaxed it. r²SCAN in VASP at 420 eV (PAW, Γ point, dipole correction) then relaxed it for up to 12 steps, towards 0.12 eV/Å. Atoms tagged 0 stayed where the potentials put them, and those tagged 2 moved as one body. A threshold shift is the vacuum step of a blank, which is the same stack with a layer of HfO₂, less this stack's. The learned potential is poor for open 4f shells, so it melted Y in place of Gd, and only the DFT relaxation tells the two apart. There Gd is trivalent, with its 4f electrons held in the core, so their levels are left out of the gap. Our DFT code has no PAW file of Eu, Gd or Yb with 4f in the core, so VASP calculated these cells. The undoped ones are our DFT code's. The blank's layer has as many cations as this one. What HSE06 adds to the blank is taken from a blank with eight. No cell was tested for whether bonds still join the silica to the hafnia.", "check_against_measurements": "At this dose the method failed its check. With La, Al and Y, mean shifts from the blank were 0.37 V off, where predicting no shift gives 0.29, though the three came out in the measured order. From the stack with no layer, which wasn't the check's zero, they were 0.20 V off. The measured values were interpolated or scaled from other doses, and the other elements and quantities are unchecked at this one. No measured shift was compared for Ce. Measured with Gd alone, in other stacks: about −0.35 V from a cap of unknown dose, though +0.11 V without the gate's silicon overlayer (Caraveo-Frescas et al., Applied Physics Letters, 2012).", "limits": "There is no silicon channel, gate metal or fixed charge, and the layer was put at the interface by hand. The potentials have no explicit long-range electrostatics. PET-MAD's energies favour large dipoles more than r²SCAN's do, so it probably exaggerates differences between layers. The slab's free faces can set its gap. The melt's height is fixed by an assumed volume for each oxide, which the added thickness mostly repeats.", "note": "This is one small glass. Its step scatters from glass to glass by 0.6 to 1.2 V, depending on the layer, so only the mean of many is a prediction. A state's shares are of its weight inside VASP's PAW spheres, and another division would give other shares.", "zero_of_the_shifts": "The blank only adds HfO₂ to HfO₂, which should shift nothing, yet its vacuum step lies 0.41 ± 0.05 V from that of the stack with no layer, for an unknown cause. So the zero of these shifts is unsure by about that much, and those from the blank were mostly more negative than the measured ones.", "threshold_shift_of_all_cells_V": {"mean": -0.702, "standard_error": 0.07, "cells": 125, "mean_from_the_stack_with_no_layer": -0.285}, "r2SCAN": {"vacuum_step_hafnia_less_silica_eV": -1.531, "slab_gap_eV": 1.421, "highest_filled_state_shares": {"O": 0.88, "Si": 0.0, "Hf": 0.05, "Gd": 0.02, "Ce": 0.04}, "lowest_empty_state_shares": {"O": 0.01, "Si": 0.0, "Hf": 0.0, "Gd": 0.0, "Ce": 0.99}, "threshold_shift_V": -0.407, "largest_force_left_eV_per_angstrom": 0.317, "dopants": {"Ce": {"effective_coordination_number": 5.67, "oxygen_bond_angstrom": 2.276, "share_of_its_oxygens_on_Si": 0.47, "share_of_its_oxygens_on_Hf": 0.59}, "Gd": {"effective_coordination_number": 5.6, "oxygen_bond_angstrom": 2.288, "share_of_its_oxygens_on_Si": 0.57, "share_of_its_oxygens_on_Hf": 0.4}}, "Si_O_Si_bridges": 35, "oxygens_on_one_Si": 25, "O_O_bonds": 0}, "structure_from_the_learned_potentials": {"cell_angstrom": [10.5, 10.5, 31.0], "elements": "O O Si O O O O Si O O O Si O O O Si O Si Si O O O O O O O Si O Si Si O O O Si O O Si O Si O Si O O O O Si O O Si O Si O O O O Si O O Si O O Si Si O O Si Si O Si Si O O O Hf O Hf O Hf Hf Hf Hf Hf O O O O O Hf O O O O O O O Hf O Hf O Hf O Hf O O Hf O Hf O Hf O O O Hf O O O O Hf O O O O O Hf O Hf Hf O O O Hf O Hf O O O O Hf O Hf O O O O Gd O O Ce O O O O Ce O O Gd Gd O O O Gd Ce O O Gd O Ce O O O O Gd Ce O O O Ce", "tags": "011101100111100111110100110110010101000001100110000011000111101100001101111222121222221211121211222122211122121111222122121211211211111122222121111111111111111111111111111111111", "positions_angstrom": [[8.967, 6.445, 8.457], [9.829, 1.275, 13.039], [2.748, 2.68, 11.729], [5.086, 6.766, 10.015], [9.405, 0.626, 8.343], [1.033, 5.607, 12.62], [9.463, 5.032, 10.67], [9.169, 3.607, 6.588], [5.308, 5.463, 5.629], [7.174, 1.797, 12.785], [8.011, 9.877, 13.242], [6.216, 6.894, 11.221], [2.847, 0.412, 16.671], [7.286, 8.563, 8.221], [1.901, 3.538, 7.87], [7.317, 3.0, 16.711], [8.52, 0.445, 10.867], [2.053, 4.35, 9.263], [9.596, 10.462, 9.783], [2.773, 9.472, 9.935], [4.008, 9.13, 7.71], [3.623, 4.734, 9.408], [6.119, 5.39, 8.062], [0.86, 5.498, 9.13], [5.685, 7.778, 12.514], [4.426, 1.071, 14.235], [3.455, 10.267, 8.705], [9.295, 6.885, 12.646], [1.771, 10.151, 11.018], [6.698, 5.622, 6.51], [3.082, 10.198, 5.548], [0.563, 0.397, 10.266], [2.336, 0.606, 7.881], [5.028, 8.467, 16.333], [7.866, 4.524, 6.163], [5.732, 7.017, 16.535], [9.377, 0.523, 6.716], [7.292, 7.122, 6.154], [1.704, 3.716, 6.267], [3.676, 7.601, 5.414], [1.979, 0.696, 6.286], [1.31, 9.236, 12.188], [6.371, 5.443, 11.93], [3.804, 6.419, 7.594], [4.608, 0.813, 9.228], [2.237, 1.758, 17.293], [4.359, 2.664, 11.308], [8.884, 2.026, 6.264], [8.414, 7.812, 9.131], [9.402, 3.874, 8.173], [4.685, 5.792, 8.785], [0.396, 0.261, 6.139], [2.845, 5.853, 14.709], [2.307, 2.907, 13.243], [2.661, 4.949, 5.704], [9.754, 5.168, 9.078], [0.123, 4.007, 5.906], [1.835, 3.416, 10.6], [8.384, 0.795, 12.489], [0.482, 4.987, 15.182], [7.563, 7.443, 10.478], [7.172, 8.71, 6.587], [9.911, 5.489, 12.202], [5.908, 2.317, 16.23], [8.358, 9.813, 6.218], [4.127, 9.036, 6.093], [3.829, 6.07, 6.011], [2.122, 2.226, 5.71], [1.327, 6.017, 14.181], [4.52, 1.09, 10.855], [5.762, 9.239, 5.921], [9.588, 8.836, 9.558], [4.091, 6.763, 21.407], [5.424, 5.524, 17.918], [1.852, 1.927, 20.616], [3.942, 9.316, 24.051], [0.44, 5.435, 25.531], [2.189, 1.48, 25.155], [3.844, 8.025, 19.741], [7.437, 4.072, 24.061], [5.739, 5.619, 21.359], [2.19, 6.732, 25.159], [9.18, 5.482, 23.58], [7.442, 7.88, 25.586], [9.178, 0.232, 23.568], [0.44, 7.878, 25.582], [3.452, 2.18, 18.327], [0.439, 4.069, 24.057], [7.479, 9.499, 21.808], [6.012, 9.738, 16.04], [7.364, 1.5, 21.64], [5.693, 8.202, 23.77], [9.685, 7.052, 20.245], [2.189, 5.481, 23.576], [3.966, 4.236, 21.891], [4.124, 2.735, 15.042], [7.437, 2.627, 25.584], [7.439, 9.318, 24.052], [9.186, 2.956, 23.768], [9.053, 5.575, 21.419], [9.189, 8.202, 23.767], [0.438, 9.317, 24.053], [7.434, 0.185, 25.526], [0.448, 4.635, 21.785], [9.083, 0.24, 21.48], [0.439, 9.913, 21.965], [9.185, 1.481, 25.154], [5.688, 2.955, 23.77], [2.29, 0.157, 21.434], [5.691, 5.484, 23.578], [2.278, 9.473, 19.746], [4.231, 8.868, 17.696], [2.348, 5.55, 21.417], [1.887, 7.131, 20.35], [3.941, 0.182, 25.524], [2.191, 2.952, 23.765], [0.44, 2.625, 25.577], [7.412, 2.869, 20.171], [5.687, 0.232, 23.566], [3.94, 7.877, 25.582], [8.84, 4.316, 19.891], [2.19, 8.202, 23.767], [7.404, 9.965, 18.284], [5.691, 6.731, 25.164], [0.451, 10.141, 14.997], [3.77, 2.83, 20.25], [5.688, 1.478, 25.154], [8.546, 7.074, 17.717], [7.398, 6.761, 21.523], [0.432, 0.184, 25.524], [5.638, 0.263, 21.449], [9.472, 9.583, 19.829], [0.58, 8.218, 19.211], [0.335, 9.52, 17.653], [5.858, 6.858, 19.517], [7.336, 4.204, 21.901], [7.436, 5.435, 25.542], [9.188, 6.732, 25.163], [3.936, 2.624, 25.584], [3.94, 4.069, 24.058], [2.187, 0.23, 23.572], [4.003, 1.443, 21.694], [3.94, 5.434, 25.533], [3.928, 9.453, 21.943], [5.739, 9.946, 13.61], [5.418, 9.478, 19.884], [2.39, 4.368, 19.764], [5.534, 0.444, 17.865], [7.167, 5.653, 14.697], [5.314, 0.003, 11.612], [2.774, 0.984, 11.374], [2.197, 2.836, 16.028], [5.214, 6.188, 14.194], [0.19, 4.674, 17.812], [0.755, 1.819, 17.948], [10.024, 8.845, 13.309], [7.239, 3.9, 13.168], [4.263, 4.502, 16.679], [1.266, 7.214, 17.542], [0.743, 7.485, 14.6], [9.394, 0.526, 18.101], [1.738, 9.084, 16.015], [5.088, 4.019, 13.932], [9.435, 4.168, 13.052], [0.208, 2.789, 14.283], [7.676, 2.144, 18.072], [7.608, 8.19, 19.662], [5.616, 4.239, 19.762], [9.321, 1.722, 20.092], [4.187, 8.371, 14.948], [3.654, 6.393, 18.445], [0.367, 3.339, 19.625], [9.038, 5.657, 16.446], [5.629, 1.666, 19.808], [8.558, 3.101, 15.662], [7.146, 4.523, 17.299], [2.152, 5.232, 17.16]]}, "structure_after_r2SCAN": {"cell_angstrom": [10.5, 10.5, 31.0], "elements": "O O Si O O O O Si O O O Si O O O Si O Si Si O O O O O O O Si O Si Si O O O Si O O Si O Si O Si O O O O Si O O Si O Si O O O O Si O O Si O O Si Si O O Si Si O Si Si O O O Hf O Hf O Hf Hf Hf Hf Hf O O O O O Hf O O O O O O O Hf O Hf O Hf O Hf O O Hf O Hf O Hf O O O Hf O O O O Hf O O O O O Hf O Hf Hf O O O Hf O Hf O O O O Hf O Hf O O O O Gd O O Ce O O O O Ce O O Gd Gd O O O Gd Ce O O Gd O Ce O O O O Gd Ce O O O Ce", "tags": "011101100111100111110100110110010101000001100110000011000111101100001101111222121222221211121211222122211122121111222122121211211211111122222121111111111111111111111111111111111", "positions_angstrom": [[8.967, 6.445, 8.457], [9.956, 0.931, 13.098], [2.853, 2.66, 11.666], [5.09, 6.805, 9.975], [9.405, 0.626, 8.343], [1.188, 5.511, 12.406], [9.44, 4.975, 10.664], [9.169, 3.607, 6.588], [5.308, 5.463, 5.629], [7.318, 1.641, 12.843], [8.056, 9.659, 13.123], [6.232, 6.862, 11.149], [2.889, 0.029, 16.207], [7.286, 8.563, 8.221], [1.901, 3.538, 7.87], [7.474, 2.624, 16.486], [8.593, 0.443, 10.848], [2.06, 4.346, 9.259], [9.659, 10.441, 9.763], [2.806, 9.444, 9.943], [4.008, 9.13, 7.71], [3.624, 4.75, 9.429], [6.119, 5.39, 8.062], [0.86, 5.498, 9.13], [5.697, 7.676, 12.469], [4.454, 0.91, 14.037], [3.455, 10.267, 8.705], [9.41, 6.681, 12.755], [1.839, 10.132, 11.05], [6.698, 5.622, 6.51], [3.082, 10.198, 5.548], [0.625, 0.348, 10.274], [2.336, 0.606, 7.881], [5.117, 8.061, 16.177], [7.866, 4.524, 6.163], [5.809, 6.592, 16.322], [9.377, 0.523, 6.716], [7.292, 7.122, 6.154], [1.704, 3.716, 6.267], [3.676, 7.601, 5.414], [1.979, 0.696, 6.286], [1.418, 9.279, 12.286], [6.369, 5.382, 11.808], [3.804, 6.419, 7.594], [4.608, 0.813, 9.228], [2.389, 1.34, 16.984], [4.466, 2.634, 11.259], [8.884, 2.026, 6.264], [8.414, 7.812, 9.131], [9.402, 3.874, 8.173], [4.685, 5.792, 8.785], [0.396, 0.261, 6.139], [3.097, 5.499, 14.377], [2.48, 2.888, 13.194], [2.661, 4.949, 5.704], [9.754, 5.168, 9.078], [0.123, 4.007, 5.906], [1.886, 3.36, 10.564], [8.48, 0.608, 12.487], [0.692, 4.825, 14.983], [7.599, 7.426, 10.488], [7.172, 8.71, 6.587], [10.052, 5.352, 12.163], [6.075, 1.954, 15.977], [8.358, 9.813, 6.218], [4.127, 9.036, 6.093], [3.829, 6.07, 6.011], [2.122, 2.226, 5.71], [1.564, 5.807, 13.977], [4.605, 1.046, 10.841], [5.762, 9.239, 5.921], [9.612, 8.816, 9.543], [4.309, 6.17, 21.185], [5.532, 5.068, 17.723], [2.075, 1.402, 20.344], [4.173, 8.731, 23.741], [0.672, 4.85, 25.221], [2.42, 0.894, 24.844], [4.104, 7.551, 19.635], [7.668, 3.487, 23.751], [5.961, 5.056, 21.087], [2.421, 6.147, 24.849], [9.411, 4.897, 23.269], [7.673, 7.295, 25.276], [9.409, -0.354, 23.258], [0.671, 7.292, 25.271], [3.621, 1.614, 18.05], [0.671, 3.484, 23.746], [7.703, 8.952, 21.535], [6.134, 9.288, 15.82], [7.589, 0.938, 21.371], [5.924, 7.616, 23.46], [9.904, 6.547, 20.044], [2.42, 4.896, 23.265], [4.163, 3.651, 21.601], [4.245, 2.585, 14.83], [7.668, 2.042, 25.273], [7.67, 8.733, 23.741], [9.417, 2.37, 23.457], [9.264, 5.042, 21.139], [9.42, 7.617, 23.457], [0.67, 8.732, 23.742], [7.665, -0.4, 25.215], [0.662, 4.074, 21.501], [9.292, -0.306, 21.164], [0.664, 9.304, 21.595], [9.416, 0.896, 24.843], [5.919, 2.37, 23.459], [2.536, -0.338, 21.182], [5.922, 4.899, 23.267], [2.624, 8.964, 19.595], [4.343, 8.502, 17.526], [2.564, 4.99, 21.149], [2.09, 6.646, 20.246], [4.172, -0.403, 25.214], [2.422, 2.367, 23.454], [0.671, 2.04, 25.266], [7.663, 2.31, 19.898], [5.918, -0.353, 23.255], [4.171, 7.291, 25.271], [9.01, 3.82, 19.601], [2.421, 7.617, 23.457], [7.553, 9.552, 18.003], [5.922, 6.146, 24.854], [-0.06, 9.575, 15.459], [3.974, 2.294, 19.968], [5.919, 0.893, 24.844], [8.604, 6.768, 17.498], [7.607, 6.185, 21.236], [0.663, -0.401, 25.214], [5.884, -0.258, 21.178], [9.575, 9.052, 19.513], [0.804, 7.814, 19.216], [0.885, 9.302, 17.841], [6.021, 6.344, 19.294], [7.544, 3.63, 21.61], [7.668, 4.85, 25.231], [9.42, 6.147, 24.853], [4.168, 2.039, 25.273], [4.171, 3.483, 23.748], [2.418, -0.356, 23.261], [4.23, 0.897, 21.413], [4.171, 4.849, 25.223], [4.185, 8.89, 21.662], [5.797, 9.783, 13.505], [5.686, 8.966, 19.638], [2.614, 3.859, 19.451], [5.761, 0.052, 17.628], [7.514, 5.363, 14.559], [5.471, -0.053, 11.49], [2.868, 0.962, 11.361], [2.344, 2.534, 15.828], [5.272, 5.982, 13.994], [0.336, 4.224, 17.54], [0.886, 1.419, 17.574], [10.105, 8.725, 13.399], [7.43, 3.776, 12.879], [4.351, 4.073, 16.506], [1.297, 6.872, 17.481], [1.128, 7.301, 14.431], [9.6, -0.071, 17.537], [1.841, 8.665, 16.075], [5.35, 3.851, 13.802], [9.672, 3.958, 12.952], [0.336, 2.565, 14.286], [7.84, 1.712, 17.802], [7.788, 7.675, 19.391], [5.762, 3.737, 19.457], [9.5, 1.202, 19.824], [4.191, 7.975, 14.853], [3.784, 6.004, 18.244], [0.535, 2.798, 19.351], [9.039, 5.344, 16.092], [5.842, 1.188, 19.573], [8.765, 2.782, 15.499], [7.254, 4.149, 17.054], [2.226, 4.865, 17.054]]}, "run_times": ["melt and quench of 2 cells with the learned potential PET-MAD, 64 runs (177 atoms): 2,506 to 5,642 s each on 4 vCPUs (AMD EPYC, Intel Xeon).", "r²SCAN relaxation in VASP, 128 runs (177 atoms): 2,319 to 20,330 s each on 16 vCPUs (AMD EPYC, Intel Xeon).", "HSE06 single point in VASP, 4 runs (177 atoms): 1,984 to 5,320 s each on 16 vCPUs (AMD EPYC)."]}